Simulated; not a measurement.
{"property": "adsorption energy", "adsorbate": "SiH2(NEt2)2", "adsorbate_name": "bis(diethylamino)silane", "adsorbate_formula": "C8H22N2Si", "surface": "bare Ir(111)", "series": ["Adsorption of the disubstituted silanes, SiH2X2, on bare Ir(111), changing the group X", "Adsorption of SiH2(NEt2)2 on the close-packed faces of bare metals, changing the metal"], "definition": "The energy of the slab with one adsorbate, less those of the relaxed clean slab and the free adsorbate, so that a negative one means binding. It has no zero-point, thermal or spin–orbit term.", "method": "Plane-wave PAW DFT, with a dipole correction and Gaussian smearing of 0.2 eV, extrapolated to none. r²SCAN+rVV10 relaxed the slabs at a cutoff of 570 eV with a shifted 2×2 mesh, and their energies are single points with a shifted 3×3 mesh. rev-vdW-DF2 and vdW-DF2 each relaxed the lowest structure and its references again, with no search of its own (so a looser form may be lower in it) and with the slab scaled to its own lattice, at 510 eV (570 for vdW-DF2). The free adsorbate is in a box, at Γ with 0.01 eV of smearing, relaxed from a conformer that the learned potential OrbMol chose. The DFT code's cutoffs are the middle of a smooth edge, and its single points have its search for lower electronic states. The slab's runs have no spin.", "slab": "The slab was cut from the bulk crystal, with 4 atomic layers. The lowest 2 are held at the bulk's places. Its pattern was then repeated in a wider cell. Its cell has 100 Ir, and one adsorbate on one side, which is 0.63 per nm².", "search": "The learned potential PET-MAD with D3 and another learned potential proposed poses from 240 starts and 48 further moves. DFT took a few steps in 13 trials, and went on to relax 5. The search was for the whole molecule, and didn't look for its reactions, whose products may lie much lower. Starts were put in contact, so a barrier may lie between the gas and a structure here.", "known_errors": "Against 16 measured energies of NH₃ and small organic molecules on Cu, Ag, Au and Pt, r²SCAN+rVV10 failed our check. It missed them by 0.22 eV on average (31% of their mean), always binding too strongly, and changes between like cases by 0.22 eV (42%). The other methods' errors in the energies were 11% in rev-vdW-DF2, 34% in vdW-DF2 and 55% in RPBE (4 cases). None of those adsorbates had Si. Against the RPA on its own structures, on Cu, Ru, Mo and TiN, r²SCAN+rVV10 bound molecules more strongly by 0.42 eV on average (44%, in 38 cases), and atoms and radicals by 0.45 eV (12%, in 17). rev-vdW-DF2 did so by 21% and 13%. In 70 random cases, two searches that were at least as thorough as this one differed by over 0.05 eV in five (by up to 1.2 eV, or about 50%), and in a sixth only one of them found a minimum with the molecule whole. So a lower structure is missed in a few per cent or more. In 25 cases, 1.3 to 2 times the area moved the energy by 0.02 eV on average (1%), and 0.19 at most. On ten metallic faces two more held layers moved CO's and O's energies by 0.06 eV on average (2%), and by 0.13 at most. ", "adsorption_energy_eV": {"r²SCAN+rVV10": -1.68, "rev-vdW-DF2": -1.35}, "lower_product_from_another_start": {"about": "So in r²SCAN+rVV10 the whole adsorbate is at best metastable. The barrier to this wasn't calculated and may be high, and other products may lie lower.", "binding": "It is split into C8H20N2Si (bonded to the surface's Ir) and 2 × H (bonded to the surface's Ir). Within the adsorbate 2 Si–H bonds opened.", "energy_from_the_same_zero_eV": {"r²SCAN+rVV10": -4.59, "rev-vdW-DF2": -3.95}}, "log10_of_the_desorption_rate_per_s": {"about": "Only an estimate, which takes the binding energy for the barrier. Its prefactor of 1e16 per second is assumed, and could be off by two or three powers of ten. Each 0.1 eV of error in the energy is about another, and r²SCAN+rVV10 mostly binds too strongly, so the true rate is probably higher, and may lie outside the range. A reaction may come first.", "150 °C": {"r²SCAN+rVV10": -4, "range_over_the_functionals": [-4, 5]}, "300 °C": {"r²SCAN+rVV10": 1, "range_over_the_functionals": [1, 8]}}, "in_r²SCAN+rVV10": {"geometry": {"about": "A bond here is a distance within 0.4 Å of the sum of two covalent radii, or 0.3 Å with H.", "binding": "1 of its H is bonded to 1 Ir of the surface.", "bonds_to_the_surface": {"adsorbate H (which had bonds to 1 C) to surface Ir": {"ang": [1.89], "bond_index_ICOBI": [0.13]}}, "height_of_its_lowest_C_over_the_outermost_Ir_ang": 3.1, "its_most_changed_bonds_free_and_adsorbed_ang": {"C–H": [[1.097, 1.179], [1.097, 1.162], [1.097, 1.121], [1.096, 1.091]], "C–N": [[1.458, 1.418], [1.457, 1.43], [1.455, 1.465], [1.455, 1.456]], "Si–N": [[1.711, 1.746], [1.713, 1.725]]}, "largest_move_in_the_slab_but_for_H_ang": {"Ir": 0.03}, "shortest_distance_to_its_periodic_images_ang": 4.66}, "parts_of_the_energy_eV": {"straining_the_slab": 0.02, "straining_the_adsorbate": 0.41, "between_its_periodic_images_without_the_slab": -0.01, "joining_the_two_in_those_shapes": -2.1}, "rVV10's_term_within_the_whole_eV": -1.03, "bader_charges_e": {"net_on_the_adsorbate's_atoms": 0.31, "at_its_closest_bonds_before_and_after": {"adsorbate H (which had bonds to 1 C)": [-0.02, -0.04], "surface Ir": [-0.07, -0.05]}}, "dipole_of_the_free_adsorbate_debye": 1.08, "work_function_clean_and_covered_eV": [5.62, 4.48], "d_band_centre_of_the_clean_site_from_the_fermi_level_eV": {"Ir": -2.31}, "structure": {"about": "In Å, from the slab's nearest atom, with z along the outward normal.", "cell_ang": [[13.555, 0.0, 0.0], [-6.777, 11.739, 0.0], [0.0, 0.0, 31.0]], "adsorbate": ["Si -1.71 -1.60 4.51", "H -1.30 -2.25 5.78", "H -2.24 -0.23 4.69", "C 1.38 0.56 3.39", "C 0.02 -0.03 3.07", "N -0.26 -1.33 3.58", "C 0.77 -2.32 3.34", "C 0.34 -3.74 3.58", "H 1.52 0.61 4.47", "H 2.20 -0.03 2.96", "H 1.44 1.56 2.97", "H -0.79 0.66 3.31", "H -0.03 -0.09 1.89", "H 1.09 -2.22 2.27", "H 1.67 -2.08 3.92", "H -0.52 -4.00 2.96", "H 0.09 -3.93 4.63", "H 1.15 -4.42 3.31", "C -3.38 -4.98 3.34", "C -3.23 -3.94 4.43", "N -3.01 -2.58 3.94", "C -4.02 -2.02 3.09", "C -5.46 -2.21 3.53", "H -2.51 -4.99 2.67", "H -4.26 -4.81 2.72", "H -3.47 -5.98 3.77", "H -4.12 -3.96 5.08", "H -2.38 -4.19 5.08", "H -3.80 -0.96 2.92", "H -3.94 -2.47 2.02", "H -5.76 -3.25 3.52", "H -5.59 -1.81 4.54", "H -6.12 -1.67 2.85"], "nearest_atoms_of_the_slab": ["Ir 0.00 0.00 0.00", "Ir -4.06 -2.36 0.00", "Ir 1.36 -2.36 -0.02", "Ir -2.70 -4.71 -0.03", "Ir -5.43 -4.71 -0.03", "Ir -6.79 -2.36 -0.03", "Ir 2.72 0.00 -0.03", "Ir 1.36 2.35 -0.03", "Ir 0.00 -4.71 -0.03", "Ir -1.36 -2.36 -0.03", "Ir -2.72 0.00 -0.03", "Ir -1.36 2.35 -0.03", "Ir -5.42 0.00 -0.03", "Ir -4.07 -7.05 -0.03", "Ir -1.35 -7.05 -0.03", "Ir 2.71 -4.70 -0.03", "Ir 4.07 -2.35 -0.03", "Ir -8.13 -0.01 -0.03"]}}, "as_the_other_functionals_relaxed_it": {"rev-vdW-DF2": {"lattice_longer_by_percent": 0.6, "bond_from_its_H_to_Ir_ang": 1.94}, "vdW-DF2": {"lattice_longer_by_percent": 4.0, "binding": "Its H is near enough to the surface's Ir for a long or partial bond.", "distance_from_its_H_to_Ir_ang": 2.26}}, "orbital_levels_from_the_vacuum_eV": {"about": "An empty level within 1.2 eV of the vacuum is left out.", "r²SCAN+rVV10": {"free_adsorbate": {"highest_filled": -4.99}}}, "runs_below": "They are those on the slab with its adsorbate, and any that ran out of memory. The references' had like inputs, and are left out with their warnings. The first steps were stopped after six on purpose, which the DFT code can call a failure.", "run_times": ["relaxations with a learned potential, and not DFT (133 atoms): 80 s on one shared H100.", "search for poses with the learned potential PET-MAD-S 1.6.0 and D3 (133 atoms): 1,939 s on 16 vCPUs (AMD EPYC).", "run in the DFT code that needed more memory, 14 runs: 136 to 758 s each on 8 vCPUs (AMD EPYC, Intel Xeon).", "r²SCAN+rVV10 first steps from several poses in the DFT code, 4 runs (133 atoms): 1,516 to 4,461 s each on 16 vCPUs (AMD EPYC, Intel Xeon).", "r²SCAN+rVV10 relaxation, 5 runs (133 atoms): 387 to 1,660 s each on 16 vCPUs (AMD EPYC, Intel Xeon).", "r²SCAN+rVV10 single point, 3 runs (133 atoms): 544 to 3,218 s each on 16 vCPUs (AMD EPYC, Intel Xeon).", "rev-vdW-DF2 relaxation, 2 runs (133 atoms): 323 to 421 s each on 16 vCPUs (AMD EPYC).", "rev-vdW-DF2 single point, 2 runs (133 atoms): 238 to 278 s each on 32 vCPUs (Intel Xeon).", "vdW-DF2 relaxation, 2 runs (133 atoms): 975 to 1,320 s each on 16 vCPUs (AMD EPYC, Intel Xeon).", "vdW-DF2 single point, 2 runs (133 atoms): 141 to 144 s each on 32 vCPUs (Intel Xeon)."]}